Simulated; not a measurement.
{"fragment": "PF3", "formula": "PF3", "covered_by": "P*, 8 in the cell, or 5.0 a nm²", "face": "Ir(111)", "about": "Part of a network of reactions for the thermal atomic layer deposition of Ir on itself. The slab was cut from the crystal at rev-vdW-DF2's lattice (a = 3.859 Å), and is 11.1 Å thick, with its lowest 67% of atoms held. In rev-vdW-DF2's tests of this slab with Cl, CO and an adatom, a finer k-mesh than the energies' moved an energy of adsorption by up to 0.02 eV (1.0%), a wider cell (where the site was the same) by 0.05 eV (2.3%), and more held layers by 0.06 eV (2.9%), where the percentages are of those energies' mean size.", "method": "Plane-wave PAW DFT in our DFT code. rev-vdW-DF2 made the structures and vibrations, from starts that learned potentials proposed, and r²SCAN+rVV10, optB88-vdW and RPBE are single points on those structures. optB88-vdW is close kin to rev-vdW-DF2, so their agreement shows little. RPBE has no dispersion, so it binds large fragments too weakly, to the slab and to each other. A star marks what is adsorbed. Energies are electronic, with no zero-point energy unless they say so. PET-MAD ran with D3 dispersion. The slab is Ir150, with its lowest 100 atoms held, in a cell of 1.61 nm² by 27.5 Å, with a dipole correction. Its k-mesh is 2×2 shifted for structures and 3×3 shifted for energies, which are extrapolated from a Gaussian smearing of 0.2 eV. Each energy had a search for lower electronic states. rev-vdW-DF2's also tested for a magnet, and the other methods have spin only where it found one. In a bond or a structure the slab's atoms are marked (s) and the layer's (l), and z is from the slab's highest atom under the layer alone. Atoms count as bonded within 1.22 times the sum of their covalent radii plus 0.1 Å, and hollows of different stacking aren't told apart. Wavenumbers are with the slab held still, so by the reduced mass the stretch of a bond to one of its atoms is too low, by up to about half where that atom is much the lighter. The layer is held still too, so the stretch of a heavy atom's bond to one of its light atoms can be several times too low. The layer serves as the surface. Its atoms stay near their places in the lowest arrangement found in which all touch the slab, and none of the slab's moves by over about 1.8 Å. Each energy is taken against that layer alone. Whatever the equation names is added to the whole layer. Whether such a layer would form, or last at a process's temperature, isn't tested here.", "the_layer_alone_in_rev-vdW-DF2": {"copies_by_their_bonds": {"P to 3 Ir": 8}}, "known_errors": ["Against 9 binding energies of H, O and small molecules on Ru, Rh and Ir, derived from measurements, the mean absolute error was 0.33 eV (29% of the mean size) in rev-vdW-DF2, 0.49 (43%) in r²SCAN+rVV10, 0.33 (29%) in optB88-vdW and 0.29 (25%) in RPBE. In rev-vdW-DF2, all of them were too strong. RPBE's error is mostly that of NH₃ and two alkanes, which it binds too weakly or not at all. In rev-vdW-DF2, 7 differences between them of over 0.2 eV (0.61 on average) were 25% off, and 100% had the right sign. So rev-vdW-DF2 missed our pass mark (0.2 eV and 25%, with differences under 50% off and 85% right in sign). Trends between faces are barely tested. No measured case had a halogen, a precursor or a large ligand, or was on Mo or a compound.", "That check is of clean faces. Among spectators only two values were checked, water's binding among O on Ru and CO's barrier to burning among O on Rh (with 0.44 of a layer, against the measured 0.5), and the mean absolute error was 0.18 eV (20% of the mean size) in rev-vdW-DF2, 0.33 (37%) in r²SCAN+rVV10, 0.18 (21%) in optB88-vdW and 0.27 (30%) in RPBE. These are too few for a pass.", "A lower arrangement may exist. A fragment that is no step's reactant has seldom had such a start.", "Of 161 random states and tops on covered faces, a search twice as long from another seed found one lower by over 0.1 eV for 29 (18%), by 1.12 eV at most, and only a higher one for 25. It found one for 1 of the 2 that had none.", "In 14 random cases with no spin in the narrower cells, VASP's r²SCAN+rVV10 gave the saddles' heights over their two ends within 0.008 eV of this program's on average (1.0% of their mean size), and 0.04 eV at worst."], "search": "The learned potential PET-MAD relaxed 112 starts, and then 64 changes to the lowest. Another learned potential relaxed the lowest again, with more starts. DFT relaxed 4 of the proposed structures.", "reaction": "PF3(g) → PF3*", "its_energy_eV": {"covered": {"rev-vdW-DF2": -1.4, "r²SCAN+rVV10": -1.88, "optB88-vdW": -1.4, "RPBE": -0.59, "range": "1.29 eV, 98% of their mean size (0.48 eV without RPBE)", "signs": "agree"}, "clean": {"rev-vdW-DF2": -1.96, "r²SCAN+rVV10": -2.5, "optB88-vdW": -1.95, "RPBE": -1.33}}, "rise_from_the_clean_face_eV": {"rev-vdW-DF2": 0.56, "r²SCAN+rVV10": 0.62, "optB88-vdW": 0.54, "RPBE": 0.74, "range": "0.20 eV, 33% of their mean size (0.08 eV without RPBE)", "signs": "agree"}, "in_rev-vdW-DF2": {"bonded": "P to 1 Ir", "bonded_on_the_clean_face": "P to 1 Ir", "bonds_to_the_slab_Å": {"P2–Ir(s)": [2.17]}, "own_bonds_Å": {"F1–P2": 1.57, "P2–F3": 1.58, "P2–F4": 1.57}, "bader_charge_e": 0.12, "bader_charges_e": {"F1": -0.8, "P2": 2.52, "F3": -0.8, "F4": -0.8}, "work_function_eV": {"the_layer_alone": 5.35, "with_it": 5.36}, "wavenumbers_cm-1": "38 62 84 206 210 221 355 367 505 813 826 839", "structure_Å": "F1 0.00 0.00 3.09; P2 0.38 -1.25 2.20; F3 1.84 -1.42 2.76; F4 -0.32 -2.35 3.08; Ir(s) 0.05 -1.21 0.06"}, "notes": ["Some of the clean face's values are from a cell of another width."], "doubts": ["Some of these results are doubtful; see the notes after them."], "notes_on_the_results": {"doubts": ["PF3* moves an atom of the slab or the layer by 1.49 Å, so it doesn't simply lie on the face as that was cut."]}, "run_times": ["a search for a fragment's layers with the learned potential PET-MAD (179 atoms): 5,895 s on 16 vCPUs (AMD EPYC).", "anneals by molecular dynamics, and relaxations with a learned potential, and not DFT (158 atoms): 107 s on one shared H100.", "relaxations with a learned potential, and not DFT, 2 runs (158 to 162 atoms): 1 to 26 s each on one shared H100.", "rev-vdW-DF2 relaxation of a slab in our DFT code, 9 runs (158 to 162 atoms): 166 to 852 s each on 16 vCPUs (AMD EPYC, Intel Xeon).", "a run of our DFT code that needed more memory, 2 runs (158 to 162 atoms): 308 to 496 s each on 16 vCPUs (AMD EPYC, Intel Xeon).", "rev-vdW-DF2 single point on a slab in our DFT code, with a search for lower electronic states, 2 runs (158 to 162 atoms): 819 to 4,593 s each on 32 vCPUs (AMD EPYC, Intel Xeon).", "a search for a fragment's poses with the learned potential PET-MAD (162 atoms): 1,599 s on 16 vCPUs (AMD EPYC).", "r²SCAN+rVV10 single point on a slab in our DFT code, with a search for lower electronic states, 2 runs (158 to 162 atoms): 1,484 to 1,862 s each on 16 vCPUs (Intel Xeon).", "optB88-vdW single point on a slab in our DFT code, with a search for lower electronic states, 2 runs (158 to 162 atoms): 241 to 356 s each on 16 vCPUs (AMD EPYC).", "RPBE single point on a slab in our DFT code, with a search for lower electronic states, 2 runs (158 to 162 atoms): 167 to 735 s each on 16 vCPUs (AMD EPYC, Intel Xeon).", "rev-vdW-DF2 single point on a slab in our DFT code, with a search for lower electronic states (158 atoms): 109 s on 16 vCPUs (Intel Xeon).", "rev-vdW-DF2 force constants of an adsorbate by finite differences in our DFT code (162 atoms): 1,288 s on 16 vCPUs (AMD EPYC)."]}